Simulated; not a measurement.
{"series": "Adatoms on monolayer ZrNCl", "what_changes": "what is put in", "about": "These values are gathered from the members' own records, and the series may have further members that aren't given here. A pair of members is compared in the methods that have both. The methods disagree on it if two put it in opposite orders, each by more than any stated margin, and it's otherwise too close to tell if one is within that margin. Signs are counted likewise. A percentage is null where the mean size is within the margin. Agreement between methods doesn't show that they're right.", "quantities": [{"quantity": "the neutral defect's formation energy, with every element from its own phase, in eV", "methods_and_checks": ["Plane-wave DFT, of single defects or pairs in free-standing monolayers, in cells of 72 to 252 sites at Γ, with no spin–orbit coupling. Each charge's lowest shape and spin was searched for, and charged cells are corrected to a lone defect. HSE06, r²SCAN+rVV10 and rev-vdW-DF2 are relaxed on their own lattices. The screened hybrid, whose exact exchange follows the sheet's screening, is a single point on HSE06's structure. X_Y is X on a site of Y, v a vacancy, ad an adatom and i an interstitial. The levels missed their lab check, by about 15% of the gap against 12 that were measured on substrates, and ordered those no better than chance. HSE06's type of doping was right in 24 of 26 cases. No formation energy was checked against a measurement."], "members": [{"member": "H_ad", "note": "The defect overlaps its images, so this value depends on the cell's size. In r²SCAN+rVV10 it moves by +0.25 eV from Γ to the zone's boundary. In r²SCAN+rVV10 and rev-vdW-DF2 a carrier spreads over the cell, unlike in HSE06. At the charge 0, r²SCAN+rVV10 has another shape or spin than HSE06, and rev-vdW-DF2 starts from that. At the charge 0 the same atoms were 0.9 eV lower as another defect, in HSE06, which isn't counted.", "HSE06": 2.26, "r²SCAN+rVV10": 2.24, "rev-vdW-DF2": 2.06}, {"member": "N_ad", "note": "At the charge 0 the same atoms were 1.3 eV lower as another defect, in HSE06, which isn't counted.", "HSE06": 5.12, "r²SCAN+rVV10": 4.88, "rev-vdW-DF2": 4.83}, {"member": "O_ad", "note": "At the charge 0 the same atoms were 1.9 eV lower as another defect, in HSE06, which isn't counted.", "HSE06": 1.53, "r²SCAN+rVV10": 1.37, "rev-vdW-DF2": 1.21}, {"member": "F_ad", "note": "At the charge 0 the same atoms were 0.6 eV lower as another defect, in HSE06, which isn't counted.", "HSE06": -0.08, "r²SCAN+rVV10": -0.42, "rev-vdW-DF2": -0.38}, {"member": "Al_ad", "note": "A carrier spreads over the cell, so this value depends on the cell's size. In r²SCAN+rVV10 it moves by +0.25 eV from Γ to the zone's boundary.", "HSE06": 2.17, "r²SCAN+rVV10": 2.22, "rev-vdW-DF2": 1.64}, {"member": "Cl_ad", "note": "At the charge 0, r²SCAN+rVV10 has another shape or spin than HSE06, and rev-vdW-DF2 starts from that.", "HSE06": 1.22, "r²SCAN+rVV10": 1.04, "rev-vdW-DF2": 1.05}, {"member": "Ti_ad", "note": "A carrier spreads over the cell, so this value depends on the cell's size. In r²SCAN+rVV10 it moves by +0.46 eV from Γ to the zone's boundary.", "HSE06": 2.06, "r²SCAN+rVV10": 2.25, "rev-vdW-DF2": 2.32}, {"member": "Ni_ad", "note": "Its reservoir is a metal that HSE06 suits poorly. A carrier spreads over the cell, so this value depends on the cell's size. In r²SCAN+rVV10 it moves by +0.25 eV from Γ to the zone's boundary. At the charge 0 the same atoms were 0.2 eV lower as another defect, in r²SCAN+rVV10, which isn't counted.", "HSE06": 2.0, "r²SCAN+rVV10": 2.65, "rev-vdW-DF2": 2.71}, {"member": "Zr_ad", "note": "A carrier spreads over the cell, so this value depends on the cell's size. In r²SCAN+rVV10 it moves by +0.45 eV from Γ to the zone's boundary. At the charge 0 the same atoms were 0.3 eV lower as another defect, in HSE06, which isn't counted.", "HSE06": 3.06, "r²SCAN+rVV10": 2.9}, {"member": "Au_ad", "note": "The defect overlaps its images, so this value depends on the cell's size. In r²SCAN+rVV10 it moves by +0.24 eV from Γ to the zone's boundary. In r²SCAN+rVV10 and rev-vdW-DF2 a carrier spreads over the cell, unlike in HSE06. At the charge 0, r²SCAN+rVV10 has another shape or spin than HSE06, and rev-vdW-DF2 starts from that.", "HSE06": 2.88, "r²SCAN+rVV10": 3.44, "rev-vdW-DF2": 3.11}], "agreement": {"margin": 0.1, "all methods": {"on_each_member's_sign": {"agree": 9, "disagree": 0, "too_close_to_tell": 1}, "on_each_pair's_order": {"agree": 38, "disagree": 5, "too_close_to_tell": 2}}, "r²SCAN+rVV10 against HSE06": {"on_each_member's_sign": {"agree": 9, "disagree": 0, "too_close_to_tell": 1}, "on_each_pair's_order": {"agree": 38, "disagree": 3, "too_close_to_tell": 4}, "mean_difference": 0.035, "mean_absolute_difference_as_percent_of_the_mean_size": 11.4, "mean_absolute_difference_in_changes_between_members_as_percent_of_their_mean_size": 25.4}, "rev-vdW-DF2 against HSE06": {"on_each_member's_sign": {"agree": 8, "disagree": 0, "too_close_to_tell": 1}, "on_each_pair's_order": {"agree": 30, "disagree": 4, "too_close_to_tell": 2}, "mean_difference": -0.0678, "mean_absolute_difference_as_percent_of_the_mean_size": 15.6, "mean_absolute_difference_in_changes_between_members_as_percent_of_their_mean_size": 28.7}}}, {"quantity": "the (+1/0) level, in eV above the middle of each method's own gap", "methods_and_checks": ["Plane-wave DFT, of single defects or pairs in free-standing monolayers, in cells of 72 to 252 sites at Γ, with no spin–orbit coupling. Each charge's lowest shape and spin was searched for, and charged cells are corrected to a lone defect. HSE06, r²SCAN+rVV10 and rev-vdW-DF2 are relaxed on their own lattices. The screened hybrid, whose exact exchange follows the sheet's screening, is a single point on HSE06's structure. X_Y is X on a site of Y, v a vacancy, ad an adatom and i an interstitial. The levels missed their lab check, by about 15% of the gap against 12 that were measured on substrates, and ordered those no better than chance. HSE06's type of doping was right in 24 of 26 cases. No formation energy was checked against a measurement."], "members": [{"member": "H_ad", "note": "HSE06's gap is 2.89 eV. The defect overlaps its images, so this value depends on the cell's size. In r²SCAN+rVV10 it moves by +0.24 eV from Γ to the zone's boundary. In r²SCAN+rVV10, rev-vdW-DF2 and r²SCAN+rVV10 with spin–orbit coupling a carrier spreads over the cell, unlike in HSE06. At the charge 0, r²SCAN+rVV10 has another shape or spin than HSE06, and rev-vdW-DF2 starts from that. At the charge +1 the same atoms were 1.0 eV lower as another defect, in r²SCAN+rVV10's rough search, which isn't counted. At the charge 0 the same atoms were 0.9 eV lower as another defect, in HSE06, which isn't counted.", "HSE06": 1.03, "screened hybrid": 0.97, "r²SCAN+rVV10": 0.76, "rev-vdW-DF2": 0.62}, {"member": "N_ad", "note": "HSE06's gap is 2.89 eV. At the charge +1 the same atoms were 0.9 eV lower as another defect, in HSE06, which isn't counted. At the charge 0 the same atoms were 1.3 eV lower as another defect, in HSE06, which isn't counted.", "HSE06": -0.9, "screened hybrid": -1.17, "r²SCAN+rVV10": -1.27, "rev-vdW-DF2": -0.96}, {"member": "O_ad", "note": "No such level was found in or near the gap."}, {"member": "F_ad", "note": "HSE06's gap is 2.89 eV. At the charge 0 the same atoms were 0.6 eV lower as another defect, in HSE06, which isn't counted.", "HSE06": -0.59, "screened hybrid": -0.76, "r²SCAN+rVV10": -0.91, "rev-vdW-DF2": -0.8}, {"member": "Al_ad", "note": "HSE06's gap is 2.89 eV. A carrier spreads over the cell, so this is a shallow, band-like level whose depth is mostly set by the cell's size, above all in the screened hybrid. In r²SCAN+rVV10 it moves by +0.25 eV from Γ to the zone's boundary.", "HSE06": 1.03, "screened hybrid": 1.1, "r²SCAN+rVV10": 0.74, "rev-vdW-DF2": 0.61}, {"member": "Cl_ad", "note": "Its atoms didn't stay as named."}, {"member": "Ti_ad", "note": "HSE06's gap is 2.89 eV. A carrier spreads over the cell, so this is a shallow, band-like level whose depth is mostly set by the cell's size, above all in the screened hybrid. In r²SCAN+rVV10 it moves by +0.28 eV from Γ to the zone's boundary.", "HSE06": 0.98, "screened hybrid": 1.06, "r²SCAN+rVV10": 0.7, "rev-vdW-DF2": 0.6}, {"member": "Ni_ad", "note": "HSE06's gap is 2.89 eV. A carrier spreads over the cell, so this is a shallow, band-like level whose depth is mostly set by the cell's size, above all in the screened hybrid. In r²SCAN+rVV10 it moves by +0.25 eV from Γ to the zone's boundary. At the charge 0 the same atoms were 0.2 eV lower as another defect, in r²SCAN+rVV10, which isn't counted.", "HSE06": 1.04, "screened hybrid": 1.12, "r²SCAN+rVV10": 0.76, "rev-vdW-DF2": 0.62}, {"member": "Zr_ad", "note": "HSE06's gap is 2.89 eV. A carrier spreads over the cell, so this is a shallow, band-like level whose depth is mostly set by the cell's size, above all in the screened hybrid. In r²SCAN+rVV10 it moves by +0.28 eV from Γ to the zone's boundary. At the charge +1, r²SCAN+rVV10 has another shape or spin than HSE06, and rev-vdW-DF2 starts from that. At the charge +1 the same atoms were 0.2 eV lower as another defect, in HSE06, which isn't counted. At the charge 0 the same atoms were 0.3 eV lower as another defect, in HSE06, which isn't counted.", "HSE06": 1.07, "screened hybrid": 1.17, "r²SCAN+rVV10": 0.71}, {"member": "Au_ad", "note": "HSE06's gap is 2.89 eV. The defect overlaps its images, so this value depends on the cell's size. In r²SCAN+rVV10 it moves by +0.24 eV from Γ to the zone's boundary. In r²SCAN+rVV10, rev-vdW-DF2 and r²SCAN+rVV10 with spin–orbit coupling a carrier spreads over the cell, unlike in HSE06. At the charge 0, r²SCAN+rVV10 has another shape or spin than HSE06, and rev-vdW-DF2 starts from that.", "HSE06": 0.64, "screened hybrid": 0.79, "r²SCAN+rVV10": 0.75, "rev-vdW-DF2": 0.61}], "agreement": {"margin": 0.1, "all methods": {"on_each_member's_sign": {"agree": 8, "disagree": 0}, "on_each_pair's_order": {"agree": 13, "disagree": 0, "too_close_to_tell": 15}}, "screened hybrid against HSE06": {"on_each_member's_sign": {"agree": 8, "disagree": 0}, "on_each_pair's_order": {"agree": 18, "disagree": 0, "too_close_to_tell": 10}, "mean_difference": -0.0025, "mean_absolute_difference_as_percent_of_the_mean_size": 13.5, "mean_absolute_difference_in_changes_between_members_as_percent_of_their_mean_size": 20.4}, "r²SCAN+rVV10 against HSE06": {"on_each_member's_sign": {"agree": 8, "disagree": 0}, "on_each_pair's_order": {"agree": 13, "disagree": 0, "too_close_to_tell": 15}, "mean_difference": -0.258, "mean_absolute_difference_as_percent_of_the_mean_size": 31.3, "mean_absolute_difference_in_changes_between_members_as_percent_of_their_mean_size": 17.0}, "rev-vdW-DF2 against HSE06": {"on_each_member's_sign": {"agree": 7, "disagree": 0}, "on_each_pair's_order": {"agree": 11, "disagree": 0, "too_close_to_tell": 10}, "mean_difference": -0.276, "mean_absolute_difference_as_percent_of_the_mean_size": 31.1, "mean_absolute_difference_in_changes_between_members_as_percent_of_their_mean_size": 22.1}}}, {"quantity": "the (0/-1) level, in eV above the middle of each method's own gap", "methods_and_checks": ["Plane-wave DFT, of single defects or pairs in free-standing monolayers, in cells of 72 to 252 sites at Γ, with no spin–orbit coupling. Each charge's lowest shape and spin was searched for, and charged cells are corrected to a lone defect. HSE06, r²SCAN+rVV10 and rev-vdW-DF2 are relaxed on their own lattices. The screened hybrid, whose exact exchange follows the sheet's screening, is a single point on HSE06's structure. X_Y is X on a site of Y, v a vacancy, ad an adatom and i an interstitial. The levels missed their lab check, by about 15% of the gap against 12 that were measured on substrates, and ordered those no better than chance. HSE06's type of doping was right in 24 of 26 cases. No formation energy was checked against a measurement."], "members": [{"member": "H_ad", "note": "HSE06's gap is 2.89 eV. The defect overlaps its images, so this value depends on the cell's size. In r²SCAN+rVV10 it moves by -0.24 eV from Γ to the zone's boundary. In r²SCAN+rVV10, rev-vdW-DF2 and r²SCAN+rVV10 with spin–orbit coupling a carrier spreads over the cell, unlike in HSE06. At the charge 0, r²SCAN+rVV10 has another shape or spin than HSE06, and rev-vdW-DF2 starts from that. At the charge -1 the carrier is lower when spread over the cell in HSE06, where a higher state that holds it is counted. At the charge 0 the same atoms were 0.9 eV lower as another defect, in HSE06, which isn't counted. At the charge -1 the same atoms were 0.4 eV lower as another defect, in r²SCAN+rVV10's rough search, which isn't counted.", "HSE06": 1.68, "screened hybrid": 1.63, "r²SCAN+rVV10": 1.49, "rev-vdW-DF2": 1.53}, {"member": "N_ad", "note": "Its atoms didn't stay as named."}, {"member": "O_ad", "note": "HSE06's gap is 2.89 eV. At the charge 0 the same atoms were 1.9 eV lower as another defect, in HSE06, which isn't counted. In HSE06 the charge -1 is never the lowest (negative U).", "HSE06": 1.38, "screened hybrid": 1.24, "r²SCAN+rVV10": 1.04, "rev-vdW-DF2": 1.08}, {"member": "F_ad", "note": "HSE06's gap is 2.89 eV. At the charge 0 the same atoms were 0.6 eV lower as another defect, in HSE06, which isn't counted.", "HSE06": -0.54, "screened hybrid": -0.49, "r²SCAN+rVV10": -0.57, "rev-vdW-DF2": -0.58}, {"member": "Al_ad", "note": "No such level was found in or near the gap."}, {"member": "Cl_ad", "note": "HSE06's gap is 2.89 eV. At the charge 0, r²SCAN+rVV10 has another shape or spin than HSE06, and rev-vdW-DF2 starts from that.", "HSE06": 1.14, "screened hybrid": 1.16, "r²SCAN+rVV10": 0.79, "rev-vdW-DF2": 0.66}, {"member": "Ti_ad", "note": "No such level was found in or near the gap."}, {"member": "Ni_ad", "note": "No such level was found in or near the gap."}, {"member": "Zr_ad", "note": "No such level was found in or near the gap."}, {"member": "Au_ad", "note": "No such level was found in or near the gap."}], "agreement": {"margin": 0.1, "all methods": {"on_each_member's_sign": {"agree": 4, "disagree": 0}, "on_each_pair's_order": {"agree": 5, "disagree": 0, "too_close_to_tell": 1}}, "screened hybrid against HSE06": {"on_each_member's_sign": {"agree": 4, "disagree": 0}, "on_each_pair's_order": {"agree": 5, "disagree": 0, "too_close_to_tell": 1}, "mean_difference": -0.03, "mean_absolute_difference_as_percent_of_the_mean_size": 5.5, "mean_absolute_difference_in_changes_between_members_as_percent_of_their_mean_size": 9.3}, "r²SCAN+rVV10 against HSE06": {"on_each_member's_sign": {"agree": 4, "disagree": 0}, "on_each_pair's_order": {"agree": 6, "disagree": 0}, "mean_difference": -0.227, "mean_absolute_difference_as_percent_of_the_mean_size": 19.2, "mean_absolute_difference_in_changes_between_members_as_percent_of_their_mean_size": 16.1}, "rev-vdW-DF2 against HSE06": {"on_each_member's_sign": {"agree": 4, "disagree": 0}, "on_each_pair's_order": {"agree": 6, "disagree": 0}, "mean_difference": -0.242, "mean_absolute_difference_as_percent_of_the_mean_size": 20.5, "mean_absolute_difference_in_changes_between_members_as_percent_of_their_mean_size": 21.3}}}]}